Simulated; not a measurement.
{"fragment": "CHOH", "formula": "CH2O", "covered_by": "(EtCp)*, 3 in the cell, or 1.7 a nm²", "abbreviations": {"EtCp": "ethylcyclopentadienyl, C7H9"}, "face": "Rh(211)", "about": "Part of a network of reactions for the thermal atomic layer deposition of Rh on itself. The slab was cut from the crystal at rev-vdW-DF2's lattice (a = 3.811 Å), and is 8.4 Å thick, with its lowest 50% of atoms held. It has (111) terraces three atoms wide, between (100) steps. In rev-vdW-DF2's tests of this slab with Cl, CO and an adatom, a finer k-mesh than the energies' moved an energy of adsorption by up to 0.02 eV (1.3%), a wider cell (where the site was the same) by 0.006 eV (0.4%), and more held layers by 0.03 eV (1.7%), where the percentages are of those energies' mean size. The clean slab has no moment in rev-vdW-DF2, but r²SCAN+rVV10 has a magnetic state that is 2 meV an atom lower, which isn't used.", "method": "Plane-wave PAW DFT in our DFT code. rev-vdW-DF2 made the structures and vibrations, from starts that learned potentials proposed, and r²SCAN+rVV10, optB88-vdW and RPBE are single points on those structures. optB88-vdW is close kin to rev-vdW-DF2, so their agreement shows little. RPBE has no dispersion, so it binds large fragments too weakly, to the slab and to each other. A star marks what is adsorbed. Energies are electronic, with no zero-point energy unless they say so. PET-MAD ran with D3 dispersion. The slab is Rh120, with its lowest 60 atoms held, in a cell of 1.78 nm² by 25 Å, with a dipole correction. Its k-mesh is 2×2 shifted for structures and 2×2 shifted for energies, which are extrapolated from a Gaussian smearing of 0.2 eV. Each energy had a search for lower electronic states. rev-vdW-DF2's also tested for a magnet, and the other methods have spin only where it found one. In a bond or a structure the slab's atoms are marked (s) and the layer's (l), and z is from the slab's highest atom under the layer alone. Atoms count as bonded within 1.22 times the sum of their covalent radii plus 0.1 Å, and hollows of different stacking aren't told apart. Wavenumbers are with the slab held still, so by the reduced mass the stretch of a bond to one of its atoms is too low, by up to about half where that atom is much the lighter. The layer is held still too, so the stretch of a heavy atom's bond to one of its light atoms can be several times too low. The layer's copies are spectators, and whatever the equation names is added to them. Every structure has that same count, which stay whole on the slab but are arranged anew, and its energy is taken against the layer alone, as its own search arranged it, which needn't be the lowest way. What is added can squeeze the spectators into the rest of a small cell, which can cost more than on a wide face at this coverage. Only a metal atom that is added, bare or in a complex, may bond to spectators, and not if one of its ligands is their like. Any other bond to one counts as another species, and so as another step. Whether such a layer would form, or last at a process's temperature, isn't tested here.", "the_layer_alone_in_rev-vdW-DF2": {"copies_by_their_bonds": {"C to 1 Rh (×5)": 3}}, "known_errors": ["Against 9 binding energies of H, O and small molecules on Ru, Rh and Ir, derived from measurements, the mean absolute error was 0.33 eV (29% of the mean size) in rev-vdW-DF2, 0.49 (43%) in r²SCAN+rVV10, 0.33 (29%) in optB88-vdW and 0.29 (25%) in RPBE. In rev-vdW-DF2, all of them were too strong. RPBE's error is mostly that of NH₃ and two alkanes, which it binds too weakly or not at all. In rev-vdW-DF2, 7 differences between them of over 0.2 eV (0.61 on average) were 25% off, and 100% had the right sign. So rev-vdW-DF2 missed our pass mark (0.2 eV and 25%, with differences under 50% off and 85% right in sign). Trends between faces are barely tested. No measured case had a halogen, a precursor or a large ligand, or was on Mo or a compound.", "That check is of clean faces. Among spectators only two values were checked, water's binding among O on Ru and CO's barrier to burning among O on Rh (with 0.44 of a layer, against the measured 0.5), and the mean absolute error was 0.18 eV (20% of the mean size) in rev-vdW-DF2, 0.33 (37%) in r²SCAN+rVV10, 0.18 (21%) in optB88-vdW and 0.27 (30%) in RPBE. These are too few for a pass.", "A lower arrangement may exist. A fragment that is no step's reactant has seldom had such a start.", "Of 161 random states and tops on covered faces, a search twice as long from another seed found one lower by over 0.1 eV for 29 (18%), by 1.12 eV at most, and only a higher one for 25. It found one for 1 of the 2 that had none.", "In 14 random cases with no spin in the narrower cells, VASP's r²SCAN+rVV10 gave the saddles' heights over their two ends within 0.008 eV of this program's on average (1.0% of their mean size), and 0.04 eV at worst."], "search": "The learned potential PET-MAD relaxed 66 starts, and then 32 changes to the lowest. Another learned potential relaxed the lowest again. DFT relaxed 3 of the proposed structures.", "reaction": "CH4(g) + H2O(g) → CHOH* + 2 H2(g)", "its_energy_eV": {"covered": {"rev-vdW-DF2": 0.68, "r²SCAN+rVV10": 0.74, "optB88-vdW": 0.67, "RPBE": 1.41, "range": "0.74 eV, 85% of their mean size (0.07 eV without RPBE)", "signs": "agree"}}, "in_rev-vdW-DF2": {"bonded": "C to 2 Rh", "bonds_to_the_slab_Å": {"C1–Rh(s)": [2.04, 2.04]}, "own_bonds_Å": {"C1–H2": 1.11, "C1–O3": 1.36, "O3–H4": 1.0}, "bader_charge_e": -0.15, "bader_charges_e": {"C1": 0.34, "H2": 0.04, "O3": -1.07, "H4": 0.54}, "work_function_eV": {"the_layer_alone": 3.95, "with_it": 4.0}, "wavenumbers_cm-1": "96 136 273 335 478 487 782 1073 1149 1333 2893 3184", "to_the_nearest_spectators_Å": ["O3–H(l) 3.00", "C1–H(l) 4.05", "O3–H(l) 4.40"], "structure_Å": "C1 0.00 0.00 1.43; H2 -0.63 -0.15 2.33; O3 1.27 0.27 1.84; H4 1.82 0.43 1.02; Rh(s) -0.89 1.14 -0.01; Rh(s) -0.35 -1.42 0.00; H(l) 3.33 -1.91 1.83; H(l) -2.92 2.73 2.05; H(l) 1.69 4.65 1.59"}, "notes": ["So that value says nothing of the layer's effect, and isn't given."], "run_times": ["a search for a fragment's layers with the learned potential PET-MAD (280 atoms): 9,642 s on 16 vCPUs (AMD EPYC).", "anneals by molecular dynamics, and relaxations with a learned potential, and not DFT (168 atoms): 119 s on one shared H100.", "relaxations with a learned potential, and not DFT, 2 runs (168 to 172 atoms): 2 s each on one shared H100.", "rev-vdW-DF2 relaxation of a slab in our DFT code, 7 runs (168 to 172 atoms): 383 to 1,356 s each on 16 vCPUs (AMD EPYC, Intel Xeon).", "rev-vdW-DF2 single point on a slab in our DFT code, with a search for lower electronic states, 4 runs (168 to 172 atoms): 90 to 859 s each on 16 vCPUs (AMD EPYC, Intel Xeon).", "a search for a fragment's poses with the learned potential PET-MAD (124 atoms): 250 s on 16 vCPUs (AMD EPYC).", "a search for a fragment's poses among spectators with the learned potential PET-MAD (172 atoms): 1,087 s on 16 vCPUs (AMD EPYC).", "r²SCAN+rVV10 single point on a slab in our DFT code, with a search for lower electronic states, 2 runs (168 to 172 atoms): 384 to 410 s each on 16 vCPUs (AMD EPYC, Intel Xeon).", "optB88-vdW single point on a slab in our DFT code, with a search for lower electronic states, 2 runs (168 to 172 atoms): 125 to 128 s each on 16 vCPUs (AMD EPYC, Intel Xeon).", "RPBE single point on a slab in our DFT code, with a search for lower electronic states, 2 runs (168 to 172 atoms): 84 to 163 s each on 16 vCPUs (AMD EPYC, Intel Xeon).", "rev-vdW-DF2 force constants of an adsorbate by finite differences in our DFT code (172 atoms): 1,309 s on 16 vCPUs (AMD EPYC)."]}